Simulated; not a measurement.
{"formula": "NbRhPtZn", "space_group": "I-4m2", "property": "orbital make-up of the electronic states", "method": {"name": "r²SCAN, with Löwdin's projections of the states", "program": "our DFT code", "known_error": "In our tests on 61 crystals, our DFT code and VASP agreed within 0.05 eV on a centre and 1 point on a share nine times in ten, but another choice of orbitals often changes a share by 10 to 60% of itself, and typically moves a centre by 0.1 eV, or by 0.3 for an early metal's d and 0.7 for a metal's p."}, "notes": ["Our DFT code projects the states on free atoms' orbitals, made orthogonal by Löwdin's method, and our own script averages over energy, so counts and shares are approximate.", "A shell's centre is the mean energy of the middle 80% of its filled states, over all its element's atoms, and its marks are the means around their 10% and 90% points. Its count includes its share of the bonds, so a formally empty shell has one too.", "In our tests against measurement (in arXiv:1505.05245 and arXiv:2007.11150), r²SCAN put the d states of Zn and Cd 1.6 to 3.2 eV too high.", "Energies are from the Fermi level, and states are counted down to −12 eV, or −17 for Nb 4d and Zn 3d. A shell may have gaps between its marks, so its centre is a mean and needn't be a level. Weight in a distant band can pull a mark far out, and the centre too.", "Densities of states are of both spins, and are converged to about 5%, except beside narrow peaks and in dips. Those at the Fermi level are averaged over about 0.1 eV, so beside a steep edge they take in its tail.", "The rest of the states lies in shells that aren't named, such as most elements' outer s, or in no orbital, as between the atoms. Most metals' empty p shells aren't projected on, so their neighbours' counts and shares take in part of that weight.", "These states are calculated without spin–orbit coupling, which would split Pt 5d."], "structure": {"cell": {"a": 3.98, "c": 7.524}, "sites": [["Nb", "2a", 0, 0, 0], ["Rh", "2c", 0, 0.5, 0.25], ["Pt", "2d", 0, 0.5, 0.75], ["Zn", "2b", 0, 0, 0.5]], "relaxed_in": "r²SCAN", "starting_structure": "a calculated one from the Alexandria database"}, "values": {"filled_shells": {"Nb 4d": {"electrons_per_atom": 4.3, "centre_eV": -3.41, "lower_mark_eV": -6.5, "upper_mark_eV": -0.8}, "Rh 4d": {"electrons_per_atom": 8.4, "centre_eV": -3.18, "lower_mark_eV": -5.6, "upper_mark_eV": -1.6}, "Pt 5d": {"electrons_per_atom": 8.9, "centre_eV": -4.42, "lower_mark_eV": -6.2, "upper_mark_eV": -2.2}, "Zn 3d": {"electrons_per_atom": 9.9, "centre_eV": -7.79, "lower_mark_eV": -8.0, "upper_mark_eV": -6.9}}, "states_at_the_fermi_level_per_eV_per_atom": 0.35, "mean_states_per_eV_per_atom_in_ranges_from_the_fermi_level": {"−1.5 to 0 eV": 0.38, "−0.3 to 0 eV": 0.23, "0 to 0.3 eV": 0.55, "0 to 1.5 eV": 0.87}, "shares_at_the_fermi_level_percent": {"Nb 4d": 57, "Rh 4d": 19, "Pt 5d": 12, "Zn 3d": 1, "the rest": 11}, "states_at_the_fermi_level_per_eV_per_atom_of_its_element": {"Nb 4d": 0.79, "Rh 4d": 0.27, "Pt 5d": 0.17, "Zn 3d": 0.007}}, "ground_state": {"method": "r²SCAN", "program": "our DFT code", "energy_above_hull_meV_per_atom": 15, "magnetic_order": "none"}, "notes_on_the_results": {"notes": ["Within 1.5 eV of the Fermi level the density of states, per eV and atom and averaged over about 0.1 eV, is highest (1.59) at +1.00 eV. It stays above half of that from +0.78 to +1.28 eV. Within 1.5 eV of the Fermi level it is lowest (0.22) at −0.20 eV."]}, "run_times": {"this_property": ["Our DFT code, r²SCAN single point with density of states (4 atoms, 10×10×10 k-mesh, 19×19×19 k-mesh for the density of states): 30 s on 4 vCPUs (AMD EPYC)."]}}